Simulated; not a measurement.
{"formula": "AgNbS3", "space_group": "Cmcm", "property": "phonon spectrum", "method": {"name": "harmonic phonons by finite displacements in r²SCAN", "program": "The DFT code for the forces and phonopy 4.13 for the interpolation, with our own scripts for the force constants and sums", "known_error": "In our tests on crystals that r²SCAN makes metals without moments, the entropy at 298 K was typically 2% from the measured one and at worst 13% too low (13 crystals), the highest optical frequency at Γ, without any longitudinal shift, typically 4% and at worst 14% (14), and the zone's boundary wasn't tested."}, "notes": ["The force constants are from frozen waves at 6 distinct wavevectors, on a superlattice that is at least 6 Å across. The softest waves were calculated again with more k-points.", "The electrons are smeared by 0.15 eV, which weakens any anomaly that comes from the Fermi surface.", "On a superlattice under 10 Å across the displacements may be off by 5% or more, since it has few of the long waves on which they rest.", "The sums over the modes are given whether or not the crystal survives to each temperature, and leave out anharmonicity, thermal expansion and the electrons' part.", "The k-points can move a metal's low modes far: in our tests a denser mesh raised one by half in one metal, and made a large imaginary one real in another.", "An instability that the Fermi surface causes between the calculated wavevectors could be missed, as could a weak one to a uniform strain.", "The Debye temperature is that of a Debye spectrum with the same mean frequency, and can lie far from the usual one, which rests on the sound waves.", "The dispersion's lines are in the reciprocal axes of the conventional cell, and run from Γ up to the wave that doubles the primitive cell. A point with * is interpolated, which is least sure for the lowest branches, and can make a real mode imaginary. On a superlattice under 10 Å across, a low mode with * can be off by half or more, as one was in our test of HfVGe.", "Wavevectors q are in the reciprocal axes of the conventional cell. After ≡ comes the shortest equivalent one.", "The remaining notes are on the crystal's structure and ground state.", "r²SCAN puts Cu's and Ag's filled d levels too high, so such a compound's gap is typically 0.6 to 1.1 eV too narrow, and can close."], "caution": "Some of these results are doubtful; see the notes after them.", "structure": {"cell": {"a": 3.393, "b": 14.121, "c": 7.798}, "sites": [["Ag", "4a", 0, 0, 0], ["Nb", "4c", 0, 0.2629, 0.25], ["S", "4c", 0, 0.8977, 0.25], ["S", "8f", 0, 0.3269, 0.5703]], "relaxed_in": "r²SCAN", "starting_structure": "a calculated one from the Open Quantum Materials Database"}, "values": {"has_imaginary_modes": false, "highest_frequency_cm-1": 382, "optical_frequencies_at_gamma_cm-1": [30, 34, 44, 58, 111, 142, 156, 167, 185, 191, 195, 197, 210, 243, 261, 266, 282, 297, 302, 315, 335, 340, 344, 348, 352, 370, 373], "frequencies_at_zone_boundary_cm-1": {"q = (1, 0, 0) ≡ (0, 1, 0)": [25, 27, 30, 39, 58, 61, 95, 95, 117, 143, 162, 188, 194, 197, 199, 199, 244, 262, 273, 290, 296, 303, 316, 318, 349, 350, 353, 353, 363, 382], "q = (1, 0, 1/2) ≡ (0, 1, 1/2)": [28, 28, 45, 45, 64, 64, 88, 88, 138, 138, 174, 174, 197, 197, 230, 230, 240, 240, 290, 290, 298, 298, 300, 300, 341, 341, 363, 363, 378, 378], "q = (0, 0, 1/2)": [29, 29, 44, 44, 82, 82, 84, 84, 131, 131, 160, 160, 200, 200, 231, 231, 240, 240, 289, 289, 297, 297, 306, 306, 336, 336, 362, 362, 378, 378], "q = (1/2, 1/2, 0)": [34, 37, 37, 45, 96, 133, 154, 154, 160, 160, 209, 211, 221, 225, 262, 270, 277, 283, 286, 289, 293, 302, 309, 320, 332, 333, 341, 346, 357, 360], "q = (1/2, 1/2, 1/2)": [37, 37, 41, 41, 114, 114, 144, 144, 184, 184, 204, 204, 242, 242, 256, 256, 263, 263, 295, 295, 305, 305, 311, 311, 333, 333, 350, 350, 352, 352]}, "dispersion_cm-1": {"(ζ, 0, 0)": {"ζ = 0": [0, 0, 0, 30, 34, 44, 58, 111, 142, 156, 167, 185, 191, 195, 197, 210, 243, 261, 266, 282, 297, 302, 315, 335, 340, 344, 348, 352, 370, 373], "ζ = 1/2*": [35, 37, 37, 45, 96, 132, 153, 155, 160, 161, 210, 211, 223, 223, 264, 268, 278, 283, 285, 289, 293, 302, 309, 320, 333, 333, 341, 346, 357, 360], "ζ = 1": [25, 27, 30, 39, 58, 61, 95, 95, 117, 143, 162, 188, 194, 197, 199, 199, 244, 262, 273, 290, 296, 303, 316, 318, 349, 350, 353, 353, 363, 382]}, "(0, ζ, 0)": {"ζ = 0": [0, 0, 0, 30, 34, 44, 58, 111, 142, 156, 167, 185, 191, 195, 197, 210, 243, 261, 266, 282, 297, 302, 315, 335, 340, 344, 348, 352, 370, 373], "ζ = 1/2*": [15, 30, 32, 33, 46, 49, 65, 105, 140, 142, 173, 179, 193, 195, 197, 206, 244, 262, 277, 277, 297, 303, 317, 325, 346, 347, 350, 353, 366, 378], "ζ = 1": [25, 27, 30, 39, 58, 61, 95, 95, 117, 143, 162, 188, 194, 197, 199, 199, 244, 262, 273, 290, 296, 303, 316, 318, 349, 350, 353, 353, 363, 382]}, "(0, 0, ζ)": {"ζ = 0": [0, 0, 0, 30, 34, 44, 58, 111, 142, 156, 167, 185, 191, 195, 197, 210, 243, 261, 266, 282, 297, 302, 315, 335, 340, 344, 348, 352, 370, 373], "ζ = 1/4*": [25, 29, 31, 41, 47, 60, 75, 120, 121, 131, 155, 192, 200, 207, 210, 215, 233, 257, 270, 291, 296, 300, 306, 330, 335, 338, 354, 360, 373, 377], "ζ = 1/2": [29, 29, 44, 44, 82, 82, 84, 84, 131, 131, 160, 160, 200, 200, 231, 231, 240, 240, 289, 289, 297, 297, 306, 306, 336, 336, 362, 362, 378, 378]}}, "density_of_states": {"bin_width_cm-1": 20, "percent_of_modes": [0, 9, 5, 2, 3, 3, 5, 3, 4, 5, 5, 5, 5, 7, 7, 9, 8, 9, 5, 0]}, "mean_frequency_cm-1": 220, "mean_frequency_by_element_cm-1": {"Ag": 75, "Nb": 207, "S": 273}, "debye_temperature_of_the_mean_frequency_K": 422, "widest_gap_cm-1": 0, "zero_point_energy_meV_per_atom": 40.9, "vibrational_free_energy_meV_per_atom": {"50 K": 40, "100 K": 36, "200 K": 20, "298 K": -7, "600 K": -129, "1000 K": -349}, "vibrational_entropy_J_per_K_mol_atoms": {"50 K": 4.4, "100 K": 10.3, "200 K": 21.5, "298 K": 30.0, "600 K": 46.4, "1000 K": 58.9}, "isochoric_heat_capacity_J_per_K_mol_atoms": {"50 K": 5.7, "100 K": 12.2, "200 K": 19.8, "298 K": 22.3, "600 K": 24.2, "1000 K": 24.7}, "isochoric_specific_heat_at_298_K_J_per_g_K": 0.376, "mean_on_site_force_constant_N_per_m": {"Ag": 65, "Nb": 273, "S": 151}, "rms_displacement_along_one_axis_at_298_K_Å": {"Ag": 0.188, "Nb": 0.067, "S": 0.08}, "rms_displacement_along_one_axis_at_0_K_Å": {"Ag": 0.057, "Nb": 0.033, "S": 0.047}, "rms_displacement_by_axis_at_298_K_Å": {"Ag": {"a": 0.251, "b": 0.149, "c": 0.145}, "Nb": {"a": 0.066, "b": 0.075, "c": 0.059}, "S": {"a": 0.08, "b": 0.085, "c": 0.073}}}, "ground_state": {"method": "r²SCAN", "program": "dft", "energy_above_hull_meV_per_atom": 2, "magnetic_order": "none"}, "notes_on_the_results": {"notes": ["The zone's boundary is listed only where a wave doubles the cell. The softest mode there has 50% of its kinetic energy on S and 50% on Nb, and moves the atoms mostly along a.", "The spectrum has no gap wider than 6 cm⁻¹.", "It's calculated as a metal, without LO–TO splitting, so if the real crystal has a gap, the top of each band of modes may be too low."]}, "run_times": {"this_property": ["r²SCAN single point (10 atoms, 320 k-points): 18 s on 4 vCPUs (AMD EPYC).", "r²SCAN single point, 53 runs: from 8 s (10 atoms, 320 k-points) to 66 s (20 atoms, 384 k-points) on 16 vCPUs, summing to 25 min.", "phonopy, phonon spectrum and thermal properties from given force constants (10 atoms): 2 s on 4 vCPUs (AMD EPYC).", "phonopy, phonon density of states from given force constants (10 atoms): 2 s on 4 vCPUs (AMD EPYC).", "phonopy, phonon dispersion from given force constants (10 atoms): 4 s on 4 vCPUs (AMD EPYC).", "Together these used 6.7 vCPU-hours."]}}